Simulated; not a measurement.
{"material": "amorphous SiO₂/largely crystalline HfO₂ with an oxide layer of 75% Sc and 25% Ge", "family": "dipole layers between amorphous silica and largely crystalline hafnia", "design": {"dopant": "Ge", "codopant": "Sc", "share": 75}, "added_cations_1e14_per_cm2": {"Ge": 1.81, "Sc": 5.44}, "method": "Learned potentials made this structure. NEP89 quenched the two films, and PET-MAD relaxed them, and then, with every mass set to 25 u, melted the middle of the stack at 5000 K, held it at 3200 K for 4.5 ps, cooled it to 1400 K in 9 ps and then to 100 K, and relaxed it. r²SCAN at 500 eV (PAW, Γ point, dipole correction) then relaxed it for up to 12 steps, towards 0.12 eV/Å. Atoms tagged 0 stayed where the potentials put them, and those tagged 2 moved as one body. The undoped stacks' and crystalline oxides' values were calculated beforehand in the DFT code, with the same PAW files. A threshold shift is the vacuum step of a blank, which is the same stack with a layer of HfO₂, less this stack's.", "check_against_measurements": "This method missed its check: for six elements, differences between mean shifts were 0.32 V off, where 0.25 was allowed and predicting no change gives 0.44. That supports a large change's direction, and not its size. The other quantities are unchecked. No measured shift was compared for Ge. Measured with Sc alone, in other stacks: −0.05 V for a whole film of its oxide, with fixed charge taken out (Adachi et al., ECS Transactions 11(4), 157, 2007).", "limits": "There is no silicon channel, gate metal or fixed charge, and the layer was put at the interface by hand. The potentials have no explicit long-range electrostatics. PET-MAD's energies favour large dipoles more than r²SCAN's do, so it probably exaggerates differences between layers. The slab's free faces can set its gap. The melt's height is fixed by an assumed volume for each oxide, which the added thickness mostly repeats.", "note": "This is one small glass. Its step scatters from glass to glass by 0.6 to 1.2 V, depending on the layer, so only the mean of many is a prediction. A state's shares are as the DFT code divides it among the atoms, and another division would give other shares.", "zero_of_the_shifts": "The blank only adds HfO₂ to HfO₂, which should shift nothing, yet its vacuum step lies 0.26 ± 0.05 V from that of the stack with no layer, for an unknown cause. So the zero of these shifts is unsure by about that much, and those from the blank were mostly more negative than the measured ones. This layer's mean shift is negative from the blank and positive from the stack with no layer, so the calculation doesn't show which way it moves a threshold.", "threshold_shift_of_all_cells_V": {"mean": -0.05, "standard_error": 0.074, "cells": 128, "mean_from_the_stack_with_no_layer": 0.215}, "r2SCAN": {"vacuum_step_hafnia_less_silica_eV": 0.234, "slab_gap_eV": 3.402, "highest_filled_state_shares": {"Si": 0.0, "O": 0.96, "Hf": 0.04, "Ge": 0.0, "Sc": 0.0}, "lowest_empty_state_shares": {"Si": 0.02, "O": 0.24, "Hf": 0.02, "Ge": 0.01, "Sc": 0.7}, "threshold_shift_V": -0.631, "largest_force_left_eV_per_angstrom": 0.06, "dopants": {"Ge": {"effective_coordination_number": 4.4, "oxygen_bond_angstrom": 1.789, "share_of_its_oxygens_on_Si": 0.33, "share_of_its_oxygens_on_Hf": 0.56}, "Sc": {"effective_coordination_number": 4.94, "oxygen_bond_angstrom": 2.071, "share_of_its_oxygens_on_Si": 0.6, "share_of_its_oxygens_on_Hf": 0.56}}, "Si_O_Si_bridges": 39, "oxygens_on_one_Si": 18, "O_O_bonds": 0}, "structure_from_the_learned_potentials": {"cell_angstrom": [10.5, 10.5, 30.0], "elements": "Si O O Si Si Si Si O O Si Si O Si O O O O O O Si O O Si O O O O Si O Si O Si O O O O O O Si O O O Si O Si O Si Si O Si O Si Si O O Si O O O O O O O Si O Si O O O O O O O O O O Hf O O O O O O Hf Hf O Hf Hf Hf Hf O Hf O O Hf Hf Hf O O O O O O Hf Hf O O O O O O O Hf O O Hf O O O O O Hf O Hf O O O O O O O Hf O Hf O Hf Hf O O O Hf O Hf Hf Ge O O O O Sc O O Sc Sc O O O Sc Sc O Ge O Sc O O", "tags": "111001111100101010001101100110101000101010111000011100101001101101110101111211211211111112111211211121221121112122111221211122121221121121112211111111111111111111111", "positions_angstrom": [[9.059, 2.848, 11.695], [4.26, 4.78, 10.648], [2.484, 0.65, 13.561], [3.596, 3.694, 6.708], [5.059, 10.08, 8.528], [7.752, 0.282, 16.052], [4.312, 8.83, 10.926], [8.795, 1.291, 11.415], [9.07, 2.998, 13.336], [2.989, 9.606, 13.574], [6.963, 6.134, 8.295], [6.933, 4.547, 8.586], [9.424, 10.298, 11.193], [4.485, 0.013, 5.317], [3.621, 7.389, 10.726], [4.47, 0.942, 7.831], [10.428, 3.654, 11.293], [0.477, 1.61, 7.975], [4.698, 9.013, 7.38], [1.615, 8.083, 7.166], [4.004, 9.563, 12.329], [10.275, 5.775, 9.471], [4.222, 6.594, 6.66], [7.932, 3.647, 10.864], [4.226, 7.041, 16.187], [10.227, 4.294, 7.317], [6.672, 10.283, 8.694], [5.961, 2.406, 14.457], [0.552, 4.773, 13.981], [5.058, 1.201, 6.314], [3.689, 5.088, 19.682], [3.952, 9.093, 5.916], [10.266, 10.487, 9.839], [4.401, 7.62, 5.38], [2.312, 8.982, 5.957], [0.42, 6.954, 7.094], [1.818, 8.51, 13.317], [8.428, 6.353, 7.592], [4.263, 3.348, 9.784], [5.656, 6.439, 7.403], [10.121, 9.935, 12.585], [4.059, 3.789, 8.255], [1.889, 3.803, 14.426], [3.311, 2.304, 10.514], [7.175, 3.25, 9.492], [4.502, 2.638, 5.864], [7.608, 0.792, 7.795], [0.862, 3.185, 7.792], [8.03, 2.126, 8.667], [7.238, 8.004, 10.934], [1.448, 7.344, 15.563], [0.686, 4.715, 10.325], [9.959, 5.845, 7.833], [2.048, 3.235, 6.692], [8.44, 9.05, 10.816], [10.395, 0.1, 8.228], [7.118, 6.909, 9.741], [1.39, 3.783, 9.218], [3.802, 5.15, 6.059], [3.987, 9.843, 9.724], [1.455, 2.613, 15.358], [8.996, 0.065, 7.366], [2.716, 5.036, 15.177], [3.388, 5.911, 11.358], [0.916, 9.347, 7.967], [9.405, 4.434, 13.972], [5.736, 2.672, 9.89], [5.889, 8.828, 10.816], [6.688, 1.162, 6.479], [1.758, 5.586, 11.268], [2.917, 7.122, 7.575], [8.683, 5.512, 13.01], [3.529, 7.492, 21.225], [6.275, 2.909, 17.387], [6.383, 3.636, 20.108], [6.65, 0.17, 24.683], [6.141, 7.898, 17.066], [6.794, 9.477, 16.032], [8.58, 5.946, 23.043], [9.316, 2.488, 19.844], [9.942, 5.582, 19.618], [9.844, 3.906, 22.301], [0.858, 8.031, 20.352], [7.171, 4.812, 16.669], [9.045, 7.774, 18.914], [0.921, 5.074, 17.267], [2.467, 1.467, 19.038], [5.592, 5.427, 20.019], [0.098, 2.254, 21.417], [5.177, 5.746, 23.552], [7.24, 8.684, 18.589], [5.52, 2.117, 21.602], [2.519, 7.169, 18.18], [3.49, 9.338, 23.511], [5.706, 9.663, 19.818], [10.244, 5.885, 21.696], [7.516, 7.524, 22.336], [1.312, 0.71, 20.573], [3.055, 3.339, 17.853], [8.508, 3.878, 17.837], [6.562, 4.748, 24.526], [3.66, 9.493, 15.057], [0.282, 7.447, 22.806], [5.41, 9.789, 23.492], [2.628, 8.442, 19.747], [6.253, 8.2, 20.907], [7.324, 2.613, 22.593], [6.239, 5.876, 21.83], [3.723, 10.137, 20.495], [1.338, 3.376, 19.993], [1.902, 2.409, 22.427], [8.961, 7.52, 20.918], [2.654, 0.481, 22.255], [5.975, 7.817, 23.663], [9.282, 10.362, 15.647], [2.69, 8.577, 16.655], [3.758, 2.295, 20.494], [6.295, 0.202, 21.875], [4.536, 4.033, 22.529], [6.666, 6.561, 15.121], [3.423, 6.478, 24.054], [2.836, 4.008, 21.406], [2.733, 3.46, 13.13], [10.367, 10.389, 17.633], [8.458, 9.204, 22.954], [9.802, 0.738, 22.398], [8.213, 0.843, 17.55], [8.814, 2.333, 24.632], [1.274, 10.051, 15.903], [1.75, 5.572, 22.02], [4.37, 1.224, 23.079], [10.418, 3.92, 18.606], [4.789, 4.616, 16.589], [8.092, 0.862, 23.513], [0.71, 1.716, 17.945], [10.149, 9.236, 21.625], [8.216, 3.989, 23.728], [6.181, 1.118, 19.671], [9.606, 9.731, 19.454], [1.987, 9.87, 18.269], [2.373, 7.605, 22.81], [1.368, 9.536, 22.559], [7.553, 2.308, 18.898], [2.985, 5.367, 17.43], [4.55, 2.746, 17.05], [5.526, 2.071, 12.968], [7.107, 7.502, 12.492], [6.174, 6.029, 18.197], [3.69, 6.147, 12.973], [3.644, 1.901, 12.36], [6.364, 3.985, 14.732], [3.83, 1.092, 17.456], [4.765, 5.553, 14.764], [1.828, 6.554, 13.786], [10.33, 8.249, 17.433], [9.373, 7.587, 14.564], [8.323, 6.636, 17.227], [2.615, 1.059, 15.619], [10.48, 9.333, 14.36], [4.649, 8.785, 18.194], [7.933, 6.855, 13.858], [7.096, 1.433, 15.11], [10.157, 6.528, 16.316], [8.966, 4.808, 15.474], [4.502, 2.219, 15.305]]}, "structure_after_r2SCAN": {"cell_angstrom": [10.5, 10.5, 30.0], "elements": "Si O O Si Si Si Si O O Si Si O Si O O O O O O Si O O Si O O O O Si O Si O Si O O O O O O Si O O O Si O Si O Si Si O Si O Si Si O O Si O O O O O O O Si O Si O O O O O O O O O O Hf O O O O O O Hf Hf O Hf Hf Hf Hf O Hf O O Hf Hf Hf O O O O O O Hf Hf O O O O O O O Hf O O Hf O O O O O Hf O Hf O O O O O O O Hf O Hf O Hf Hf O O O Hf O Hf Hf Ge O O O O Sc O O Sc Sc O O O Sc Sc O Ge O Sc O O", "tags": "111001111100101010001101100110101000101010111000011100101001101101110101111211211211111112111211211121221121112122111221211122121221121121112211111111111111111111111", "positions_angstrom": [[8.971, 2.742, 11.635], [4.165, 4.653, 10.694], [2.189, 0.414, 13.495], [3.596, 3.694, 6.708], [5.059, 10.08, 8.528], [7.407, -0.055, 15.972], [4.259, 8.74, 10.903], [8.698, 1.201, 11.302], [8.959, 2.79, 13.272], [2.742, 9.384, 13.508], [6.963, 6.134, 8.295], [6.933, 4.547, 8.586], [9.36, 10.219, 11.156], [4.485, 0.013, 5.317], [3.638, 7.26, 10.72], [4.47, 0.942, 7.831], [10.33, 3.573, 11.228], [0.477, 1.61, 7.975], [4.698, 9.013, 7.38], [1.615, 8.083, 7.166], [3.786, 9.422, 12.28], [10.235, 5.75, 9.471], [4.222, 6.594, 6.66], [7.841, 3.592, 10.869], [3.946, 6.745, 16.135], [10.227, 4.294, 7.317], [6.672, 10.283, 8.694], [5.616, 2.115, 14.436], [0.264, 4.64, 13.942], [5.058, 1.201, 6.314], [3.283, 4.688, 19.613], [3.952, 9.093, 5.916], [10.267, 10.44, 9.838], [4.401, 7.62, 5.38], [2.312, 8.982, 5.957], [0.42, 6.954, 7.094], [1.59, 8.271, 13.258], [8.428, 6.353, 7.592], [4.21, 3.267, 9.774], [5.656, 6.439, 7.403], [9.983, 9.849, 12.576], [4.059, 3.789, 8.255], [1.562, 3.587, 14.344], [3.248, 2.178, 10.417], [7.127, 3.231, 9.473], [4.502, 2.638, 5.864], [7.608, 0.792, 7.795], [0.862, 3.185, 7.792], [8.03, 2.126, 8.667], [7.174, 7.973, 10.945], [1.208, 7.09, 15.565], [0.618, 4.663, 10.321], [9.959, 5.845, 7.833], [2.048, 3.235, 6.692], [8.398, 8.974, 10.736], [10.395, 0.1, 8.228], [7.038, 6.894, 9.741], [1.39, 3.783, 9.218], [3.802, 5.15, 6.059], [3.968, 9.762, 9.693], [1.066, 2.398, 15.245], [8.996, 0.065, 7.366], [2.418, 4.765, 15.132], [3.308, 5.81, 11.384], [0.916, 9.347, 7.967], [9.135, 4.219, 13.972], [5.696, 2.62, 9.842], [5.839, 8.832, 10.881], [6.688, 1.162, 6.479], [1.669, 5.525, 11.275], [2.917, 7.122, 7.575], [8.31, 5.25, 13.05], [2.908, 7.033, 21.122], [5.872, 2.507, 17.348], [5.926, 3.23, 20.04], [6.148, -0.364, 24.634], [5.811, 7.573, 17.006], [6.512, 9.101, 15.933], [8.078, 5.412, 22.993], [8.883, 2.033, 19.774], [9.526, 5.016, 19.631], [9.342, 3.372, 22.252], [0.209, 7.532, 20.182], [6.884, 4.455, 16.673], [8.692, 7.387, 18.89], [0.578, 4.755, 17.297], [2.031, 1.077, 18.964], [5.182, 5.054, 19.946], [-0.391, 1.725, 21.354], [4.675, 5.212, 23.503], [6.858, 8.286, 18.582], [5.024, 1.623, 21.561], [2.221, 6.884, 18.147], [2.988, 8.803, 23.461], [5.268, 9.19, 19.8], [9.734, 5.335, 21.662], [7.014, 6.99, 22.287], [0.888, 0.213, 20.498], [2.632, 2.974, 17.79], [8.138, 3.402, 17.761], [6.06, 4.213, 24.477], [3.381, 9.243, 14.994], [-0.22, 6.913, 22.757], [4.908, 9.254, 23.443], [2.0, 8.08, 19.722], [5.708, 7.583, 20.788], [6.822, 2.078, 22.544], [5.755, 5.329, 21.81], [3.286, 9.635, 20.481], [0.91, 2.859, 19.942], [1.4, 1.875, 22.378], [8.426, 6.995, 20.861], [2.152, -0.053, 22.206], [5.473, 7.282, 23.613], [8.957, 10.082, 15.583], [2.483, 8.353, 16.637], [3.316, 1.837, 20.422], [5.793, -0.332, 21.826], [4.034, 3.499, 22.48], [6.396, 6.284, 15.099], [2.921, 5.943, 24.005], [2.352, 3.502, 21.36], [2.392, 3.24, 13.038], [9.922, 10.036, 17.604], [7.956, 8.669, 22.904], [9.3, 0.204, 22.348], [7.805, 0.449, 17.499], [8.312, 1.799, 24.583], [0.972, 9.775, 15.866], [1.248, 5.038, 21.971], [3.868, 0.689, 23.03], [10.038, 3.456, 18.514], [4.407, 4.276, 16.601], [7.59, 0.328, 23.464], [0.288, 1.367, 17.86], [9.622, 8.709, 21.625], [7.714, 3.455, 23.678], [5.772, 0.659, 19.669], [9.147, 9.37, 19.439], [1.58, 9.525, 18.24], [1.871, 7.071, 22.761], [0.866, 9.002, 22.509], [7.094, 1.897, 18.876], [2.621, 5.031, 17.445], [4.15, 2.411, 17.006], [5.196, 1.87, 12.922], [7.058, 7.46, 12.487], [5.851, 5.667, 18.143], [3.542, 5.979, 13.004], [3.345, 1.688, 12.277], [6.06, 3.67, 14.765], [3.386, 0.738, 17.357], [4.481, 5.251, 14.8], [1.631, 6.344, 13.792], [9.932, 7.96, 17.372], [9.138, 7.324, 14.556], [8.081, 6.211, 17.25], [2.209, 0.83, 15.535], [10.226, 9.094, 14.33], [4.315, 8.545, 18.022], [7.664, 6.647, 13.876], [6.731, 1.087, 15.037], [9.904, 6.232, 16.288], [8.706, 4.493, 15.485], [4.14, 1.933, 15.245]]}, "run_times": ["melt and quench of 2 cells with the learned potential PET-MAD, 64 runs (165 atoms): 1,991 to 5,880 s each on 4 vCPUs (AMD EPYC, Intel Xeon).", "r²SCAN relaxation, 128 runs (165 atoms): 129 to 1,307 s each on 16 vCPUs (AMD EPYC, Intel Xeon).", "HSE06 single point, 4 runs (165 atoms): 437 to 1,139 s each on 16 vCPUs (AMD EPYC, Intel Xeon)."]}